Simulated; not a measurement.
{"formula": "MnMoTeO6", "space_group": "P2_12_12", "property": "band gap", "method": {"name": "HSE06, without phonons or spin–orbit coupling, but for the values that name the coupling", "program": "dft", "known_error": "In our tests on 44 magnetic insulators of 3d metals, HSE06 missed the measured gap, mostly an edge of absorption, by 0.7 eV on average, and was usually too wide."}, "notes": ["HSE06's band edges were sought on its k-mesh, at points where the ground state's bands lie at or near their edges, and where its own levels pointed to a narrower gap. So a place that symmetry doesn't fix is usually taken from those bands, and is only rough.", "Excitations within a partly filled d shell can absorb light far below this gap.", "That is with the moments along c, and is only an estimate, since a magnet's band edges may be other states in the two methods.", "Coordinates of k are in the reciprocal axes of the conventional cell.", "The remaining notes are on the crystal's structure and ground state.", "r²SCAN+U+rVV10 can choose the wrong magnetic order, or give one to a crystal that really has none."], "values": {"band_gap_eV": 3.25, "gap_type": "indirect", "valence_top_at": "near k = (0.25, 0.08, 0.5)", "conduction_bottom_at": "zone-boundary point k = (0.5, 0, 0.5)", "least_direct_gap_eV": 3.34, "least_direct_gap_at": "near k = (0.46, 0.03, 0.44)", "band_gap_with_spin_orbit_eV": 3.23, "sizes_of_the_largest_moments_within_atomic_spheres_μB": {"Mn": 4.22}}, "structure": {"cell": {"a": 5.109, "b": 5.279, "c": 8.883}, "sites": [["Mn", "2a", 0, 0, 0.0224], ["Mo", "2b", 0, 0.5, 0.6864], ["Te", "2b", 0, 0.5, 0.2538], ["O", "4c", 0.1612, 0.2941, 0.5699], ["O", "4c", 0.2138, 0.6765, 0.1144], ["O", "4c", 0.25, 0.1867, 0.2092]], "relaxed_in": "r²SCAN+U+rVV10 (U = 1.7 eV on Mn and 2.7 eV on Mo)", "starting_structure": "a calculated one from the Materials Project"}, "ground_state": {"method": "r²SCAN+U+rVV10", "program": "dft", "energy_above_hull_meV_per_atom": 22, "band_gap_eV": 2.37, "band_gap_with_spin_orbit_eV": 2.36, "magnetic_order": "antiferromagnetic"}, "notes_on_the_results": {"notes": ["The gap with spin–orbit coupling is HSE06's, less the 0.02 eV that the coupling takes from the gap in r²SCAN+U+rVV10 on this structure."]}, "run_times": {"this_property": ["HSE06 single point with band energies (18 atoms, 32 k-points, bands at 3 k-points, spin-polarised): 2.1 min on 16 vCPUs (AMD EPYC)."]}}